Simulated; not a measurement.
{"formula": "C10H11N3OS", "space_group": "P-1", "property": "band gap", "method": {"name": "HSE06, without phonons or spin–orbit coupling, but for the values that name the coupling", "program": "dft", "known_error": ""}, "notes": ["Coordinates of k are in the reciprocal axes of the conventional cell."], "values": {"band_gap_eV": 3.66, "gap_type": "indirect", "valence_top_at": "zone-boundary point k = (0.5, 0, −0.5)", "conduction_bottom_at": "zone-boundary point k = (0, 0, 0.5)", "least_direct_gap_eV": 3.69, "least_direct_gap_at": "zone-boundary point k = (0, 0.5, −0.5)", "band_gap_with_spin_orbit_eV": 3.65}, "structure": {"cell": {"a": 7.638, "b": 8.76, "c": 9.221, "alpha": 114.67, "beta": 110.93, "gamma": 94.53}, "sites": [["C", "2i", 0.0663, 0.4167, 0.323], ["C", "2i", 0.0817, 0.2912, 0.8905], ["C", "2i", 0.0967, 0.8606, 0.8382], ["C", "2i", 0.1547, 0.0504, 0.9096], ["C", "2i", 0.2276, 0.2108, 0.5611], ["C", "2i", 0.2589, 0.4, 0.0314], ["C", "2i", 0.2467, 0.2198, 0.406], ["C", "2i", 0.3347, 0.1487, 0.0536], ["C", "2i", 0.3871, 0.327, 0.1147], ["C", "2i", 0.3873, 0.1395, 0.6447], ["H", "2i", 0.0226, 0.6577, 0.1791], ["H", "2i", 0.0846, 0.1269, 0.5147], ["H", "2i", 0.2342, 0.3405, 0.6569], ["H", "2i", 0.2629, 0.0972, 0.3194], ["H", "2i", 0.2947, 0.5383, 0.0736], ["H", "2i", 0.3708, 0.3263, 0.4518], ["H", "2i", 0.3614, 0.0013, 0.5557], ["H", "2i", 0.4308, 0.0865, 0.1142], ["H", "2i", 0.3937, 0.1533, 0.7697], ["H", "2i", 0.4696, 0.7922, 0.3291], ["H", "2i", 0.5261, 0.4063, 0.2261], ["O", "2i", 0.1087, 0.6036, 0.8006], ["N", "2i", 0.0298, 0.1196, 0.8294], ["N", "2i", 0.0768, 0.254, 0.2984], ["N", "2i", 0.2124, 0.7808, 0.9026], ["S", "2i", 0.2258, 0.6077, 0.4666]], "relaxed_in": "r²SCAN+rVV10", "starting_structure": "a measured one from the Crystallography Open Database"}, "ground_state": {"method": "r²SCAN+rVV10", "program": "dft", "energy_above_hull_meV_per_atom": 263, "band_gap_eV": 2.86, "magnetic_order": "none"}, "notes_on_the_results": {"notes": ["The gap with spin–orbit coupling is HSE06's, less the 0.01 eV that the coupling takes from the gap in r²SCAN on this structure."]}, "run_times": {"this_property": ["HSE06 single point with band energies (52 atoms, 3×3×3 k-mesh, bands at 8 k-points): 28 s on 32 vCPUs (Intel Xeon).", "r²SCAN single point, 2 runs (52 atoms): 10 s (3×3×3 k-mesh) and 14 s (80 k-points) on 16 vCPUs (AMD EPYC).", "r²SCAN single point with band energies, 2 runs (52 atoms, 3×3×3 k-mesh): 10 s (bands at 52 k-points) and 65 s (bands at 107 k-points) on 16 vCPUs.", "r²SCAN+SOC single point with band energies (52 atoms, 3×3×3 k-mesh, with a search for the band edges over many further k-points): 15 s on 16 vCPUs (AMD EPYC).", "Together these used 45 vCPU-minutes.", "Of these, the runs added for a study of the band edges with spin–orbit coupling (methods run: r²SCAN, r²SCAN+SOC) used 30 vCPU-minutes.", "A calculation may also rest on runs that weren't added for it."]}}